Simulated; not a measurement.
{"formula": "As2Te3", "space_group": "C2/m", "property": "point defect", "of": {"defect": "Ge on As's site", "site": ["As", "4i", 0.295, 0, 0.8586]}, "method": {"name": "HSE06 supercell at one k-point, with the atoms relaxed from where r²SCAN+rVV10 left them after a search in PBEsol, and corrected for its size, with r²SCAN+rVV10's changes of energy in a larger supercell of 100 atoms", "program": "VASP 6.6.1, with our DFT code for the band gap and the permittivities, and pydefect 0.10.1 for the correction", "known_error": "Twenty donors' levels were 0.13 eV from measured ones on average, but the eight deeper than 0.1 eV were 0.3 off and the worst 1.2; those tests had no larger supercell and no relaxation in the hybrid."}, "notes": ["Only the nearest neighbours are listed, so longer bonds may be left out. An element's sites are numbered in the order in which the structure lists them.", "The remaining notes are on the crystal's structure and ground state.", "Without spin–orbit coupling, a narrow gap in r²SCAN+rVV10 of a compound of Sb, Te, Hg or Tl can be too wide as well as too narrow.", "With spin–orbit coupling a gap in r²SCAN+rVV10 is usually too narrow, so it needn't be nearer the real one than the gap without."], "values": {"host_band_gap_eV": 0.74, "stable_charges": [1, -1], "further_charges_may_be_stable": true, "transition_levels": [{"charges": "+1/-1", "above_valence_band_eV": 0.24, "below_conduction_band_eV": 0.5}]}, "structure": {"cell": {"a": 14.624, "b": 4.022, "c": 9.994, "beta": 94.77}, "sites": [["As", "4i", 0.1179, 0, 0.4386], ["As", "4i", 0.295, 0, 0.8586], ["Te", "4i", 0.1284, 0, 0.9681], ["Te", "4i", 0.2787, 0, 0.336], ["Te", "4i", 0.465, 0, 0.712]], "relaxed_in": "r²SCAN+rVV10", "starting_structure": "a measured one from the Crystallography Open Database"}, "ground_state": {"method": "r²SCAN+rVV10", "program": "our DFT code", "energy_above_hull_meV_per_atom": 0, "magnetic_order": "none"}, "notes_on_the_results": {"notes": ["Charges from +1 to −1 were calculated, in a supercell of 50 atoms whose images lie 10.0 Å apart. There, at one mean-value k-point, away from Γ, VASP relaxed 26 defect structures with PBEsol, and then, with r²SCAN+rVV10, the best at each charge that the defect held. A relaxation stops, often at its first step in the second functional, once it is predicted to gain under 4 meV more in the first or 8 meV in the second, and that gain is counted. One that runs out of steps may have up to 50 meV left. The size correction (after Kumagai and Oba) uses a static permittivity of 21 to 137 by axis. Each of two sites of As had its own search through the charges. The numbers here are for the site As2, on which the defect costs least in r²SCAN+rVV10, to within 0.05 eV, at a charge of 0.", "VASP then relaxed the perfect cell and three of the defect's structures in HSE06, on the same lattice but without dispersion forces. The perfect cell's atoms moved by up to 0.05 Å, which gained 0.10 eV, and the defect's structures were given the same moves beforehand. The valence-band top is the perfect cell's highest level, moved by r²SCAN's step from its k-point to the true top. The gap of 0.74 eV is HSE06's by our DFT code on r²SCAN's structure, less the 0.02 eV by which relaxing narrowed it at the cell's k-point. These values leave out spin–orbit coupling, which narrows the ground state's gap by 0.14 eV.", "With r²SCAN+rVV10, VASP also relaxed the states that are stable or nearly so in a larger supercell, of 100 atoms whose images lie 14.6 Å apart, and corrected them likewise. That changed their energies by +0.06 eV at 0 and +0.06 eV at −1. HSE06 wasn't run in that cell, and its energies at those charges are given the same changes.", "As the Fermi level rises through the gap, the defect's charge goes from +1 to −1. (+1/−1) lies 0.24 eV above the valence-band top and 0.50 eV below the conduction-band bottom. It takes more than one electron at once, but there the charge 0 lies 0.03 eV higher, so near that a negative U isn't shown.", "Counting from the valence-band top, the study from r²SCAN+rVV10's energies, in HSE06's gap of 0.76 eV on r²SCAN's structure, has (0/−1) at 0.09 eV.", "At a charge of −1, it has 6 Te at 2.81 to 2.96 Å, where As had 6 Te at 2.73 to 2.97 Å. At a charge of +1, it has 6 Te at 2.70 to 3.00 Å, where As had 6 Te at 2.73 to 2.97 Å.", "The defect's own relaxation in HSE06 gained 0.02 eV at +1, 0.02 eV at 0 and 0.03 eV at −1.", "The following capture's numbers are only for information, and aren't settled, since one of its two states isn't counted as stable. At a charge of 0 the defect can capture an electron from the conduction-band bottom, which frees 0.53 eV. The atoms then move, by 2.0 amu^½ Å in mass-weighted distance, and give 0.11 eV to phonons, so the emission peaks at 0.42 eV. Of that relaxation, 0.04 eV is the correction for the cell's size, mostly for the ions' polarisation beyond it. The motion and its forces are only those within the cell. They relax too little within the cell for the phonons' energy to be told from noise, but by a classical estimate the band is 0.18 eV wide at half its height at 300 K. As it came, that energy is 16 meV, for a Huang–Rhys factor of 6.9, which is only for information. The two states' parabolas cross 0.40 eV up, which is the classical barrier to capture without light. Any error in HSE06's gap passes into these energies. This capture is at the level (0/−1), 0.21 eV above the valence-band top and 0.53 eV below the conduction-band bottom. That isn't among the levels above, since the state at a charge of 0 misses being stable by 0.03 eV where it comes nearest. In that state, with one unpaired electron and 58% of the atoms' spin on one Ge and five Te, it has 6 Te at 2.75 to 2.98 Å, where As had 6 Te at 2.73 to 2.97 Å.", "The levels on the other site are only for information, and are from r²SCAN+rVV10's energies in the first supercell, counted from HSE06's valence-band top. On As1 it costs 0.06 eV less in mid-gap, and has (0/−1) shallow, under 0.01 eV from the valence-band top by a hydrogen-like model."]}, "run_times": {"this_property": ["Our DFT code, r²SCAN single point, 2 runs (10 atoms): 6 s (40 k-points) and 16 s (120 k-points) on 4 vCPUs.", "Our DFT code, r²SCAN single point with band energies, 2 runs (10 atoms, 96 k-points): 3 s (bands at 26 k-points) and 3 s (bands at 141 k-points) on one H100 GPU.", "Our DFT code, r²SCAN single point with band energies, 2 runs (10 atoms, 96 k-points): 7 s (bands at 86 k-points) and 7 s (bands at 70 k-points) on 16 vCPUs (AMD EPYC).", "Our DFT code, r²SCAN single point with band energies (10 atoms, 81 k-points, bands at 4 k-points): 10 s on 4 vCPUs (Intel Xeon 6975P-C).", "Our DFT code, HSE06 single point with band energies (10 atoms, 60 k-points, bands at 12 k-points): 4.5 min on 16 vCPUs (AMD EPYC).", "Our DFT code, r²SCAN DFPT Γ-point phonons, permittivity and Born charges with their ground state (10 atoms, 120 k-points, 1,120-point k-mesh for the density and further k-points of its own for the field's response): 12 s on one H100 GPU.", "pydefect, finite-size charge corrections, 30 runs: 2 to 5 s each on 4 vCPUs, summing to 86 s.", "Its runs, timed or not, include those on the perfect crystal, and the semilocal search for the defect's structures."]}}